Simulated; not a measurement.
{"formula": "Co4Ni15Zn", "space_group": "P4/mmm", "property": "electric field gradients and quadrupole couplings", "method": {"name": "r²SCAN", "program": "our DFT code", "known_error": "In our tests on 74 crystals, none a known magnet or with a U, 83 quadrupole couplings lay typically 10% from the measured ones, but small ones can be far off, and in four salts with nearly degenerate d orbitals Fe's Mössbauer splittings were mostly 1.6 to 3 times too large."}, "notes": ["The gradients are for atoms at rest. Vzz is the tensor's principal value of largest size. A coupling is the size of eQVzz/h, for the isotope's tabulated quadrupole moment Q (Stone, IAEA, INDC(NDS)-0833, 2021). A site's number counts its element's sites in the structure's order.", "The gradients are those of the magnetic state, whose order, uneven filling of the orbitals or slight distortion can give a site a gradient or an asymmetry that the structure's symmetry forbids. Where it makes a site's atoms differ, the largest is given. An NQR line leaves out the hyperfine field of that order, which would split it.", "The remaining notes are on the crystal's structure and ground state.", "r²SCAN puts the magnetic metals Cr, Fe and Co too low in energy beside many of their compounds, so one that has been made can seem unstable, most of all where that element is among its competing phases.", "r²SCAN can give a metal moments that are too large, or that the real one lacks, and can choose the wrong order."], "caution": "Some of these results are doubtful; see the notes after them.", "structure": {"cell": {"a": 3.49, "c": 17.563}, "sites": [["Co", "2g", 0, 0, 0.2002], ["Co", "2g", 0, 0, 0.401], ["Ni", "1c", 0.5, 0.5, 0], ["Ni", "2e", 0, 0.5, 0.5], ["Ni", "2h", 0.5, 0.5, 0.2016], ["Ni", "2h", 0.5, 0.5, 0.4], ["Ni", "4i", 0, 0.5, 0.1027], ["Ni", "4i", 0, 0.5, 0.3011], ["Zn", "1a", 0, 0, 0]], "relaxed_in": "r²SCAN", "starting_structure": "a calculated one from the Alexandria database"}, "values": {"sites": {"Co1": {"Vzz_1e21_V_per_m2": -3.4, "asymmetry": 0.0, "Vzz_axis": "along c", "isotope": "59Co", "quadrupole_coupling_size_MHz": 34.5, "highest_NQR_line_MHz": 7.4}, "Co2": {"Vzz_1e21_V_per_m2": 0.53, "asymmetry": 0.0, "Vzz_axis": "along c", "isotope": "59Co", "quadrupole_coupling_size_MHz": 5.4, "highest_NQR_line_MHz": 1.16}, "Ni1": {"Vzz_1e21_V_per_m2": 1.22, "asymmetry": 0.0, "isotope": "61Ni", "quadrupole_coupling_size_MHz": 4.76, "highest_NQR_line_MHz": 2.38}, "Ni2": {"Vzz_1e21_V_per_m2": 1.25, "asymmetry": 0.16, "isotope": "61Ni", "quadrupole_coupling_size_MHz": 4.89, "highest_NQR_line_MHz": 2.46}, "Ni3": {"Vzz_1e21_V_per_m2": -0.62, "asymmetry": 0.0, "isotope": "61Ni", "quadrupole_coupling_size_MHz": 2.44, "highest_NQR_line_MHz": 1.22}, "Ni4": {"Vzz_1e21_V_per_m2": 1.79, "asymmetry": 0.0, "isotope": "61Ni", "quadrupole_coupling_size_MHz": 7.01, "highest_NQR_line_MHz": 3.5}, "Ni5": {"Vzz_1e21_V_per_m2": -0.39, "asymmetry": 0.02, "isotope": "61Ni", "quadrupole_coupling_size_MHz": 1.53, "highest_NQR_line_MHz": 0.767}, "Ni6": {"Vzz_1e21_V_per_m2": 1.38, "asymmetry": 0.58, "isotope": "61Ni", "quadrupole_coupling_size_MHz": 5.42, "highest_NQR_line_MHz": 2.86}, "Zn": {"Vzz_1e21_V_per_m2": null}}}, "ground_state": {"method": "r²SCAN", "program": "our DFT code", "energy_above_hull_meV_per_atom": 19, "magnetic_order": "ferromagnetic"}, "notes_on_the_results": {"notes": ["In 10²¹ V/m², Vzz comes out as +0.25 (asymmetry 0.00) at Zn. That isn't given as a value, since it changes much with the k-points.", "At Co2, a coarser mesh of k-points changes the gradient by 11%.", "The gradient at Ni1, Ni2, Ni3, Ni4, Ni5 and Ni6 is less sure than the known error says. In our repeats of gradients over 0.3 × 10²¹ V/m² that passed our other checks, our DFT code's and VASP's sizes differed by over a quarter at 17 of 48 sites of Ni and 12 of 44 of Ir, against 4% of all others.", "At Ni1, Ni2, Ni3, Ni4, Ni5 and Ni6, a coarser mesh of k-points may change the gradient by up to a quarter, or by 0.04 × 10²¹ V/m² where it is small."]}, "run_times": {"this_property": ["Our DFT code, r²SCAN single point with electric field gradients, 2 runs (20 atoms, spin-polarised): 2.4 min (392 k-points) and 4.6 min (900 k-points) on 16 vCPUs (Intel Xeon).", "Our DFT code, r²SCAN single point (20 atoms, 1,024 k-points, spin-polarised): 3.5 min on 16 vCPUs (AMD EPYC).", "Together these used 2.8 vCPU-hours."]}}